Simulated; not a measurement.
{"formula": "Sc3CrO6", "space_group": "R-3", "property": "relaxed structure and ground state", "method": {"name": "RPBE", "program": "dft", "in_general": "The crystal is relaxed with density functional theory in a plane-wave PAW code, using RPBE, a GGA functional, with spin. DFT starts from a learned potential's guess (PET-MAD or PET-OMat) where that lies near the starting structure, and from the starting structure too where the guess goes far. A few collinear magnetic orders are tried wherever a moment survives, and the relaxation keeps the starting symmetry unless such an order lowers it. All this is at 0 K, for perfectly ordered crystals, without zero-point energy, spin–orbit coupling, a Hubbard U or long-range dispersion forces."}, "values": {"volume_Å3_per_atom": 11.86, "density_g_per_cm3": 3.96, "formation_energy_eV_per_atom": -2.986, "band_gap_eV": 2.15, "least_direct_gap_eV": 2.15, "magnetic_order": "antiferromagnetic", "net_spin_moment_μB_per_formula_unit": 0.0, "largest_atomic_spin_moment_μB": 2.43}, "structure": {"cell": {"a": 8.896, "c": 10.38}, "sites": [["Sc", "18f", 0.0427, 0.2669, 0.2053], ["Cr", "3a", 0, 0, 0], ["Cr", "3b", 0, 0, 0.5], ["O", "18f", 0.0254, 0.2091, 0.401], ["O", "18f", 0.0271, 0.1863, 0.8781]], "relaxed_in": "RPBE", "starting_structure": "a calculated one from the Alexandria database", "before_relaxation": {"space_group": "R-3", "cell": {"a": 8.86, "c": 10.345}, "sites": [["Sc", "18f", 0.0423, 0.267, 0.2058], ["Cr", "3a", 0, 0, 0], ["Cr", "3b", 0, 0, 0.5], ["O", "18f", 0.025, 0.2104, 0.4011], ["O", "18f", 0.0273, 0.1868, 0.8772]]}}, "notes_on_the_results": {"notes": ["Relaxed Sc₃CrO₆: space group R-3, 20 atoms in the primitive cell, 11.86 Å³ per atom, 3.96 g/cm³", "Neighbours: Sc has 6 O at 2.08 to 2.21 Å. Cr1 has 6 O at 2.00 Å [CrO₆ octahedron, angles 84 to 96°]. Cr2 has 6 O at 2.04 Å [CrO₆ octahedron, angles 83 to 97°]. O1 has 1 Cr at 2.04 Å and 3 Sc (1 at 2.08, 1 at 2.20 and 1 at 2.21 Å). O2 has 1 Cr at 2.00 Å and 3 Sc (2 at 2.13 and 1 at 2.17 Å). The shortest Sc–Cr distance is 3.07 Å and Sc–Sc 3.27 Å.", "Formation energy: −2.986 eV per atom, from hcp Sc (space group P6_3/mmc, ferromagnetic in RPBE, unlike the real metal), antiferromagnetic bcc Cr (space group Im-3m) and O₂ molecules.", "Magnetism: undecided, since the lowest states are too close to rank with confidence. One has a net moment of 1.5 μB per formula unit, and the results here are for another, which is antiferromagnetic, with no net moment. Spins are opposed in half of the Cr1–Cr2 pairs at 5.19 Å and in half at 5.42 Å. The spins form (001) layers 1.7 Å apart, two up and two down. The moments within atomic spheres, whose radii are about 0.4 of each atom's shortest bond and so grow with it, are Cr1 ±2.36, Cr2 ±2.43 μB.", "This is the lowest state found from eight collinear starts. On the structure relaxed from parallel spins, rougher runs with fewer k-points give the states these energies in meV per Cr, by the share of pairs that are opposed: this order (half of Cr1–Cr2 at 5.19 Å, half at 5.42 Å, all of Cr1–Cr1 at 6.19 Å and all of Cr2–Cr2 at 6.19 Å), −0.5; all of Cr1–Cr2 at 5.19 Å, 1/3 at 5.42 Å, 2/3 of Cr1–Cr1 at 6.19 Å and 2/3 of Cr2–Cr2 at 6.19 Å, −0.2; none of Cr1–Cr2 at 5.19 Å, 2/3 at 5.42 Å, 2/3 of Cr1–Cr1 at 6.19 Å and 2/3 of Cr2–Cr2 at 6.19 Å, −0.2; parallel, 0. With the full k-points, and relaxed only where that promised a gain, this state lies 0.5 meV per Cr below parallel spins. Relaxing this order promised next to no gain, so its structure is the one to which the parallel start relaxed. The gap depends on the order: in RPBE and on the same k-points, the other state, with a net moment of 1.5 μB per formula unit, has a gap that is 0.12 eV narrower. In the rougher runs, an opposed order at −0.5 meV per Cr has a gap in RPBE that is 0.21 eV wider than parallel spins'. The list leaves out further states, from −0.2 up.", "Band gap (RPBE): 2.15 eV, direct. That is in the zone of the magnetic cell, which is twice as large as the crystal's primitive cell and folds its bands."]}, "run_times": {"this_calculation": ["The learned potential PET-OMat, first guess at the structure, which DFT may not use (20 atoms): 12 s on 4 vCPUs (AMD EPYC).", "RPBE single point, 5 runs: from 4 s (20 atoms, 32 k-points, light settings) to 17 s (40 atoms, 16 k-points, spin-polarised, light settings) on 4 vCPUs, summing to 44 s.", "RPBE single point, 10 runs (spin-polarised): from 7 s (20 atoms, 196 k-points) to 69 s (80 atoms, 54 k-points) on 16 vCPUs, summing to 3.6 min.", "RPBE relaxation (20 atoms, 54 k-points, spin-polarised, 6 steps): 5 s on 16 vCPUs (AMD EPYC).", "RPBE single point with band energies, 2 runs (40 atoms, 108 k-points, spin-polarised): 51 s (bands at 44 k-points) and 68 s (bands at 60 k-points) on 16 vCPUs (AMD EPYC).", "Together these used 94 vCPU-minutes."]}}